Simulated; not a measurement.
{"formula": "Ti2VRu", "space_group": "P4/mmm", "property": "magnetic ground state among collinear orders", "method": {"name": "r²SCAN", "program": "dft", "known_error": "On metals of V to Ni other than oxides and halides in our tests, it told rightly whether a magnet has a net moment or is an antiferromagnet in 82 of 96, made strong magnets' net moments 14% too large on average, and gave moments to 13 of 22 that have no magnetic order. Its competing phases and elements may have used any of our builds. Put on one zero, their energies agreed within 0.13 meV per atom in nine of ten, but about one magnetic run in fifty ended in another state."}, "notes": ["The moments are spins alone, and a site's is that within a sphere whose radius is about 0.4 of its atom's shortest bond.", "Plain r²SCAN's moments in the antiferromagnetic metals that we tested were about right where the measured ones are large, but 1 to 2 μB too high where those are about 2 μB or less. Plain r²SCAN also gives moments, small or large, to many metals that have no magnetic order."], "caution": "Some of these results are doubtful; see the notes after them.", "structure": {"cell": {"a": 3.108, "c": 6.288}, "sites": [["Ti", "2g", 0, 0, 0.2598], ["V", "1c", 0.5, 0.5, 0], ["Ru", "1d", 0.5, 0.5, 0.5]], "relaxed_in": "r²SCAN", "starting_structure": "a calculated one from the Alexandria database"}, "values": {"magnetic_order": "antiferromagnetic", "kind_of_order_is_decided_in_this_method": true, "net_moment_μB_per_formula_unit": 0.0, "site_moments_μB": {"V": [2.08, -2.08]}, "list_of_orders": [{"order": "the ground state's order (spins opposed in all of the V–V pairs at 3.11 Å and 1/3 at 6.23 Å)", "energy_meV_per_magnetic_atom": -269}, {"order": "spins opposed in all of the V–V pairs at 3.11 Å and 1/6 at 6.23 Å", "energy_meV_per_magnetic_atom": -260}, {"order": "spins opposed in all of the V–V pairs at 3.11 Å and none at 6.23 Å", "energy_meV_per_magnetic_atom": -248}, {"order": "spins opposed in half of the V–V pairs at 3.11 Å and 1/3 at 6.23 Å", "energy_meV_per_magnetic_atom": -132}, {"order": "parallel spins", "energy_meV_per_magnetic_atom": 0}]}, "ground_state": {"method": "r²SCAN", "program": "dft", "energy_above_hull_meV_per_atom": 0}, "notes_on_the_results": {"notes": ["By their coarse meshes of k-points, the list's energies can be several meV off.", "Spins are opposed in all of the V–V pairs at 3.11 Å and in none at 4.40 Å. The spins form alternating (111) layers, 2.1 Å apart.", "This is the lowest state found from nine collinear starts. The list's distances and energies, per V, are from rougher runs with fewer k-points, on the structure relaxed from parallel spins. With the two compared states relaxed and with the full k-points, this state lies 275 meV per V below parallel spins. The list leaves out further states, from −131 up."]}}